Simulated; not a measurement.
{"what": "The passage of one Ne atom from the gas through graphene with a single C vacancy.", "series": ["Gases through graphene with a single C vacancy (the gas changes)", "Ne through openings in graphene (the opening changes)"], "method": "Plane-wave PAW DFT in VASP 6.6.1, with Gaussian smearing of 0.05 eV, and a correction of the energy for the cell's dipole. Structures, and every value that names no other method, are from r²SCAN+rVV10 on a shifted 2×2 k-mesh, at its own lattice constant. Structures, paths and vibrations are on quicker settings (450 eV, coarser grids and softer datasets), and the values under energies are single points at 500 eV. At each minimum and top the next lower total moment was tried too. So was the next higher, if the free guest and the empty sheet have that much, if moments were opposed, or if the gap for turning a spin was under 1.2 eV. Where a low-lying state had two or more unpaired electrons on separate atoms, one start with those opposed was tried as well. The values of HSE06+D3(BJ), rev-vdW-DF2, RPBE+D3(0) are single points at those structures, from r²SCAN+rVV10's lowest spin state and any of another total within 0.4 eV, and not their own minima or saddles. D3 is added by the library dftd3, with no three-body term. Each value under energies includes the change that r²SCAN+rVV10 gave on a shifted 4×4 k-mesh. The periodic cell is neutral, with one guest, and the sheet free-standing, with no substrate or field. Spin is collinear, with no spin–orbit coupling. Energies are static, with no zero-point or thermal terms, except where they say so.", "search": "The learned potential PET-MAD-S 1.6 proposed the structures. It relaxed the gas from 36 random places and turns within the sheet, each at a fixed height and within 1.9 Å of the defect's middle, and from ten above it. From 4 of the lowest of those in which the gas and the sheet stayed whole, it pulled the gas out to both sides, which gave 4 whole ways through. r²SCAN+rVV10 followed the lowest 2 unlike ones from end to end, by our own optimiser: each image was relaxed across the path, with a spring to its proposed place, and the saddles of any highest humps were then converged with no spring. A saddle's order was tested only in the gas's own vibrations. Minima were relaxed in r²SCAN+rVV10 with every atom free and the cell fixed. No way was tried on which the gas comes out in pieces or changes atoms with the sheet, and reactions weren't searched for, so a lower route or minimum may exist.", "lab_check": "This kind missed four of its five marks against measurements, in r²SCAN+rVV10, one of them only for want of two rates. The barriers out of bilayer silica's cage for Ar, Kr and Xe are 1% under, 11% over and 22% over those that we infer from release temperatures on Ru (Zhong et al., Adv. Funct. Mater. 29, 1806583), so their rise from Ar to Xe is 57% too steep. Ten wells on graphene are 19% deeper in all than values scaled from graphite's, and neon's twice as deep. Three wells' heights are within 4%. Of twelve measured limits on rates through perfect sheets, ten are met, and for two we have no rate. We found no measured barrier for a known vacancy, boundary or hole, so those are unchecked.", "known_errors": "The search can miss a lower path or minimum. Eight random cases were searched again, harder and from another seed: seven gave the same within 2 meV, and one a top 16% higher. In cells 1.8 times as large, three cases on graphene and h-BN had tops and wells within 7%. The other functionals are at the main one's lattice constant, so part of their spread is strain. In graphene and h-BN, RPBE gains about 0.8 eV for each Å by which the sheet's bonds lengthen in all, which can be most of a low barrier, and rev-vdW-DF2 a third of that. On the chalcogenides that turns the relaxations' noise into up to 0.01 eV, or all of helium's well. ", "definitions": "Energies count from the free, relaxed gas and the empty sheet, unless they say otherwise. The path runs from above the sheet to below it. A height is that of the gas's centre of mass over the sheet's middle plane, as that lies about the opening. A well is a minimum in which the gas is whole, and none of its atoms lies within 1.2 times their covalent radii's sum of one of the sheet's. A minimum that fails that test counts as bonded, but for a noble gas's. The energy that is simply called the well's is that of the lowest before the path's first hump, or where the faces are alike, of any deeper one after its last, whose mirror image would come first. One within the opening is any between the first and last humps, and can lie outside the sheet. The contacts are the shortest, and the tightest for the atoms' covalent radii, and needn't be whole shells. An element's widening is the mean move, away from the gas and within the sheet's plane, of its atom that is nearest to the gas and any up to 0.3 Å further.", "doubts": ["Some of these results are doubtful; see the notes after them."], "empty_sheet": {"cell": "C71", "lattice_constant_A": 2.456, "faces_are_alike": true, "widest_straight_channel_radius_to_the_nuclei_A": 1.4, "buckling_A": 0.0, "cell_moment_muB": {"r²SCAN+rVV10": 2.0, "HSE06+D3(BJ)": 2.0, "rev-vdW-DF2": 1.85, "RPBE+D3(0)": 1.96}, "about": "It was relaxed from the lowest form that an earlier search, in our DFT code, had found from starts near the plain cut. One whose atoms have hopped to other sites could be lower.", "largest_move_as_the_opening_relaxed_A": 0.2}, "free_gas": {"moment_muB": 0}, "energies": {"top_over_the_free_gas_eV": {"r²SCAN+rVV10": 6.7, "HSE06+D3(BJ)": 7.03, "rev-vdW-DF2": 6.65, "RPBE+D3(0)": 6.8}, "well_over_the_free_gas_eV": {"r²SCAN+rVV10": -0.056, "HSE06+D3(BJ)": -0.03, "rev-vdW-DF2": -0.035, "RPBE+D3(0)": -0.033}, "top_over_the_well_eV": {"r²SCAN+rVV10": 6.76, "HSE06+D3(BJ)": 7.06, "rev-vdW-DF2": 6.68, "RPBE+D3(0)": 6.83}}, "agreement": {"top_over_the_free_gas": "The 4 functionals span 0.38 eV (6% of r²SCAN+rVV10's value), and agree on the sign.", "well_over_the_free_gas": "The 4 functionals span 0.026 eV (46% of r²SCAN+rVV10's value), and agree on the sign."}, "the_gas's_vibrations_per_cm": {"about": "Harmonic, with the sheet held still, and negative where imaginary. Those under about 100 are within the noise.", "at_the_top": [387, 430], "along_the_path": -264}, "what_zero_point_energy_would_add_to_the_top_eV": 0.051, "rates": {"about": "Passages a second through one opening, from the gas at 1 bar, by harmonic transition-state theory with no tunnelling: the prefactor times exp(−top/kT). The prefactor has the ideal gas's free energy, and its vibrations and zero-point energy, free and at the top, with the sheet held still and soft or imaginary modes taken as at least 50 cm⁻¹. It counts one saddle, however many alike there are, and assumes that the opening is empty, so it's rough, by a factor of ten or more. A method whose rate would exceed that at which the gas arrives at the channel is left out.", "at_25_C": {"the_gas's_entropy_J_per_mol_K": 146, "log10_of_arrivals_per_s": 8.3, "log10_of_the_prefactor_per_s": 5.5, "log10_of_the_rate_per_s": {"r²SCAN+rVV10": -107.7, "HSE06+D3(BJ)": -113.3, "rev-vdW-DF2": -106.9, "RPBE+D3(0)": -109.4}, "spread_in_decades": 6.4}, "at_400_C": {"the_gas's_entropy_J_per_mol_K": 163, "log10_of_arrivals_per_s": 8.1, "log10_of_the_prefactor_per_s": 5.8, "log10_of_the_rate_per_s": {"r²SCAN+rVV10": -44.4, "HSE06+D3(BJ)": -46.8, "rev-vdW-DF2": -44.0, "RPBE+D3(0)": -45.1}, "spread_in_decades": 2.8}}, "well_before_the_top": {"height_A": 2.94, "from_the_axis_A": 0.46, "closest_contacts_A": ["Ne to C 3.17", "Ne to C 3.32", "Ne to C 3.38"], "bader_charge_e": -0.01, "largest_move_of_a_sheet_atom_A": 0.01, "cell_moment_muB": {"r²SCAN+rVV10": 2.0, "HSE06+D3(BJ)": 2.0, "rev-vdW-DF2": 1.87, "RPBE+D3(0)": 1.96}}, "top_of_the_path": {"from_the_axis_A": 0.24, "closest_contacts_A": ["Ne to C 1.79", "Ne to C 1.96", "Ne to C 1.96"], "bader_charge_e": -0.01, "widening_A": {"C": 0.49}, "largest_move_of_a_sheet_atom_A": 1.22, "cell_moment_muB": {"r²SCAN+rVV10": 2.0, "HSE06+D3(BJ)": 2.0, "rev-vdW-DF2": 0.0, "RPBE+D3(0)": 0.0}, "largest_opposed_moments_in_the_atoms'_spheres_muB": {"r²SCAN+rVV10": [0.63, -0.21], "HSE06+D3(BJ)": [0.63, -0.22], "rev-vdW-DF2": [0.4, -0.4], "RPBE+D3(0)": [0.42, -0.42]}, "energy_of_deforming_the_sheet_alone_eV": 3.49}, "path": {"about": "In r²SCAN+rVV10 on the quicker settings and the coarser mesh, with the smearing's entropy. Here energies count from the first image, in which the gas is already near the sheet, at about -0.05 eV from the free gas. The images include the saddles that were climbed. The others are only roughly relaxed, on springs, and can lie a few per cent over those. Of two humps that mirror each other only one was climbed.", "images_eV": [0.0, 0.05, 0.43, 1.53, 3.29, 5.25, 6.69, 6.43, 4.67, 1.85, 0.41, 0.04, 0.0], "images_cell_moment_muB": [2.0, 2.0, 2.0, 2.0, 2.0, 2.0, 2.0, 2.0, 0.0, 2.0, 2.0, 2.0, 2.0], "saddles": [{"eV": 6.69}]}, "structures": {"about": "Cartesian positions in Å, from r²SCAN+rVV10, of the guest and then of 24 of the sheet's atoms about its way.", "cell": [[14.737, 0.0, 0.0], [-7.368, 12.762, 0.0], [0.0, 0.0, 14.0]], "empty": ["C 1.19 -0.51 0.00", "C -1.14 1.99 0.00", "C 0.15 1.28 0.00", "C -1.18 3.46 0.00", "C 1.15 -1.98 0.00", "C 2.40 -2.75 0.00", "C 2.46 0.05 0.00", "C 3.68 -0.68 0.00", "C 1.28 2.10 0.00", "C 2.53 1.46 0.00", "C 0.02 4.22 0.00", "C 1.25 3.53 0.00", "C 3.66 -2.09 0.00", "C 3.73 2.15 0.00", "C -3.73 -0.74 0.00", "C -3.72 -2.15 0.00", "C -2.50 -2.86 0.00", "C -2.50 -0.04 0.00", "C -1.37 -0.79 0.00", "C -3.65 2.10 0.00", "C -2.43 1.38 0.00", "C 0.00 -4.21 0.00", "C -1.28 -2.15 0.00", "C -0.02 -2.80 0.00"], "well_before_the_top": ["Ne -0.34 -0.30 2.94", "C 1.19 -0.51 0.00", "C -1.13 1.98 0.00", "C 0.15 1.28 0.00", "C -1.18 3.46 0.00", "C 1.15 -1.98 0.00", "C 2.40 -2.75 0.00", "C 2.46 0.05 0.00", "C 3.68 -0.68 0.00", "C 1.28 2.10 0.00", "C 2.53 1.46 0.00", "C 0.02 4.22 0.00", "C 1.25 3.53 0.00", "C 3.66 -2.09 0.00", "C 3.73 2.15 0.00", "C -3.73 -0.74 0.00", "C -3.73 -2.15 0.00", "C -2.50 -2.86 0.00", "C -2.50 -0.04 -0.01", "C -1.37 -0.79 -0.01", "C -3.65 2.10 0.00", "C -2.43 1.38 0.00", "C 0.00 -4.21 0.00", "C -1.28 -2.15 -0.01", "C -0.02 -2.80 0.00"], "top_of_the_path": ["Ne -0.20 -0.12 -0.92", "C 1.60 -0.88 -0.83", "C -1.24 2.21 -0.55", "C 0.03 1.83 -0.84", "C -1.24 3.59 -0.15", "C 1.29 -2.18 -0.54", "C 2.49 -2.87 -0.15", "C 2.57 0.00 -0.47", "C 3.75 -0.71 -0.08", "C 1.28 2.23 -0.47", "C 2.50 1.44 -0.39", "C 0.00 4.28 0.00", "C 1.26 3.60 -0.08", "C 3.71 -2.14 0.00", "C 3.69 2.13 -0.06", "C -3.75 -0.73 -0.15", "C -3.72 -2.15 -0.01", "C -2.51 -2.89 -0.15", "C -2.59 -0.04 -0.62", "C -1.75 -1.01 -1.14", "C -3.68 2.11 -0.17", "C -2.48 1.41 -0.51", "C -0.01 -4.24 -0.17", "C -1.33 -2.23 -0.62", "C -0.02 -2.85 -0.51"]}, "notes_on_the_results": {"doubts": ["Another proposed path gave no reliable top, and could be lower."]}, "run_times": ["r²SCAN+rVV10 relaxations of the perfect sheet's unit in VASP, at eight lattice constants (2 atoms): 292 s on 8 vCPUs (AMD EPYC).", "r²SCAN+rVV10 relaxation in VASP, with any trials of other spin states, 4 runs (71 to 72 atoms): 8,307 to 15,774 s each on 16 vCPUs (AMD EPYC).", "a search for resting places and paths, by the learned potential PET-MAD-S 1.6 (72 atoms): 551 s on 8 vCPUs (AMD EPYC).", "r²SCAN+rVV10 relaxation of one image across its path, in VASP, 46 runs (72 atoms): 692 to 9,948 s each on 16 vCPUs (AMD EPYC, Intel Xeon).", "r²SCAN+rVV10 search for a saddle in VASP, with the guest's vibrations and any trials of other spin states there, 2 runs (72 atoms): 5,369 to 12,204 s each on 16 vCPUs (AMD EPYC).", "r²SCAN+rVV10 search for a saddle in VASP, which didn't settle (72 atoms): 26,022 s on 16 vCPUs (AMD EPYC).", "single points in VASP, with any trials of other spin states, by r²SCAN+rVV10, rev-vdW-DF2, RPBE+D3(0), 3 runs (71 to 72 atoms): 8,705 to 14,604 s each on 16 vCPUs (AMD EPYC, Intel Xeon).", "single points in VASP, with any trials of other spin states, by r²SCAN+rVV10, HSE06+D3(BJ), 3 runs (71 to 72 atoms): 5,180 to 18,902 s each on 32 vCPUs (AMD EPYC).", "single points in VASP, with any trials of other spin states, by r²SCAN+rVV10 (71 atoms): 2,926 s on 16 vCPUs (AMD EPYC).", "single points in VASP, with any trials of other spin states, by r²SCAN+rVV10, rev-vdW-DF2, RPBE+D3(0) (1 atoms): 257 s on 8 vCPUs (AMD EPYC).", "single points in VASP, with any trials of other spin states, by r²SCAN+rVV10, HSE06+D3(BJ) (1 atoms): 100 s on 8 vCPUs (AMD EPYC).", "single points in VASP, with any trials of other spin states, by r²SCAN+rVV10 (1 atoms): 58 s on 8 vCPUs (AMD EPYC)."]}